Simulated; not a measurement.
{"formula": "ZnIn8Sn2", "space_group": "C2/m", "property": "plasma frequency and Fermi velocity", "method": {"name": "r²SCAN", "program": "The DFT code and BoltzTraP2 26.3.1", "known_error": "In our tests on 28 metals, its plasma frequencies missed the measured ones by 13% in the median and were mostly too high, most of all in the magnets Fe and FeSn, at 1.7 and 2.6 times the measured."}, "notes": ["BoltzTraP2 interpolated the bands from 13208 irreducible k-points. The sums over the Fermi surface are at 300 K, without spin–orbit coupling. The plasma frequency is Drude's, unscreened. All electrons are taken to have one mean free path λ, which isn't calculated. Correlations that make electrons heavier are left out.", "The remaining notes are on the crystal's structure and ground state.", "r²SCAN puts grey tin, the reference for Sn, about 0.1 eV per atom too far below white tin, the metal (against the real difference in Mehl et al., arXiv:2010.07168). So a metal's formation energy can be about 0.1 eV too high for each Sn atom, as our fit to measured intermetallics also finds, with a wide scatter. That changes its energy above the hull only where elemental Sn is a competing phase."], "caution": "The crystal's structure or ground state is in some doubt; see the notes after the results.", "structure": {"cell": {"a": 15.879, "b": 5.376, "c": 6.88, "beta": 105.33}, "sites": [["Zn", "2a", 0, 0, 0], ["In", "4i", 0.0851, 0, 0.4161], ["In", "4i", 0.1609, 0, 0.8877], ["In", "4i", 0.2759, 0, 0.3437], ["In", "4i", 0.4622, 0, 0.2598], ["Sn", "4i", 0.3489, 0, 0.8097]], "relaxed_in": "r²SCAN", "starting_structure": "a calculated one from the Alexandria database"}, "values": {"plasma_frequency_eV": 7.77, "rms_fermi_velocity_1e5_m_per_s": 12.1, "resistivity_times_mean_free_path_1e-16_ohm_m2": 10.3, "lowest_plasma_frequency_eV": 7.34, "highest_plasma_frequency_eV": 8.07, "resistivity_times_mean_free_path_along_best_axis_1e-16_ohm_m2": 9.7, "resistivity_times_mean_free_path_along_worst_axis_1e-16_ohm_m2": 11.2}, "ground_state": {"method": "r²SCAN", "program": "dft", "energy_above_hull_meV_per_atom": 85, "magnetic_order": "none"}, "notes_on_the_results": {"notes": ["The plasma frequency is 8.07 eV at 2° from a, 7.87 along b and 7.34 at 2° from the normal to the ab plane, with a root mean square of 7.77. On their own k-mesh, these sums have 0.41 states per eV and atom at the Fermi level.", "The resistivity times λ is 9.70 × 10⁻¹⁶ Ω m² at 4° from a, 10.2 along b and 11.2 at 4° from the normal to the ab plane, with a harmonic mean of 10.3.", "The remaining notes are on the crystal's structure and ground state.", "Started from a learned potential's guess instead, DFT relaxes the crystal into another form, with space group C2/m and 26.29 Å³ per atom, which is 31 meV per atom lower, and which the energy above the hull doesn't count."]}, "run_times": {"this_property": ["r²SCAN single point with band energies, 19 runs (11 atoms, 200 k-points): from 11 s (bands at 80 k-points) to 81 s (bands at 1,569 k-points) on 16 vCPUs (AMD EPYC), summing to 15 min.", "BoltzTraP2, band interpolation and Boltzmann transport, 4 runs (11 atoms): from 10 s (7 bands, 80 irreducible k-points) to 27 s (8 bands, 1,569 irreducible k-points) on 4 vCPUs, summing to 74 s.", "BoltzTraP2, band interpolation and Boltzmann transport, 2 runs (11 atoms, 8 bands): 72 s (4,904 irreducible k-points) and 8.5 min (13,208 irreducible k-points) on 32 vCPUs (AMD EPYC).", "Together these used 9.2 vCPU-hours."]}}